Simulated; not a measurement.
{"formula": "TaNb2Ge6", "space_group": "C222", "property": "plasma frequency and Fermi velocity", "method": {"name": "r²SCAN", "program": "The DFT code and BoltzTraP2 26.3.1", "known_error": "In our tests on 28 metals, its plasma frequencies missed the measured ones by 13% in the median and were mostly too high, most of all in the magnets Fe and FeSn, at 1.7 and 2.6 times the measured."}, "notes": ["BoltzTraP2 interpolated the bands from 232 irreducible k-points. The sums over the Fermi surface are at 300 K, without spin–orbit coupling. The plasma frequency is Drude's, unscreened. All electrons are taken to have one mean free path λ, which isn't calculated. Correlations that make electrons heavier are left out."], "structure": {"cell": {"a": 4.975, "b": 8.614, "c": 6.769}, "sites": [["Ta", "2a", 0, 0, 0], ["Nb", "4k", 0.25, 0.25, 0.6678], ["Ge", "4g", 0, 0.3367, 0], ["Ge", "8l", 0.2449, 0.4178, 0.3334]], "relaxed_in": "r²SCAN", "starting_structure": "a calculated one from the Alexandria database"}, "values": {"plasma_frequency_eV": 3.54, "rms_fermi_velocity_1e5_m_per_s": 4.05, "resistivity_times_mean_free_path_1e-16_ohm_m2": 17.7, "lowest_plasma_frequency_eV": 3.37, "highest_plasma_frequency_eV": 3.75, "resistivity_times_mean_free_path_along_best_axis_1e-16_ohm_m2": 16.5, "resistivity_times_mean_free_path_along_worst_axis_1e-16_ohm_m2": 18.8}, "ground_state": {"method": "r²SCAN", "program": "dft", "energy_above_hull_meV_per_atom": 8, "magnetic_order": "none"}, "notes_on_the_results": {"notes": ["The plasma frequency is 3.75 eV along c, 3.50 along b and 3.37 along a, with a root mean square of 3.54. On their own k-mesh, these sums have 0.47 states per eV and atom at the Fermi level.", "The resistivity times λ is 16.5 × 10⁻¹⁶ Ω m² along b, 18.1 along a and 18.8 along c, with a harmonic mean of 17.7."]}, "run_times": {"this_property": ["r²SCAN single point with band energies (9 atoms, 320 k-points, bands at 90 k-points): 31 s on 4 vCPUs (AMD EPYC).", "r²SCAN single point with band energies, 2 runs (9 atoms, 320 k-points): 15 s (bands at 232 k-points) and 19 s (bands at 320 k-points) on 16 vCPUs (AMD EPYC).", "BoltzTraP2, band interpolation and Boltzmann transport, 2 runs (9 atoms): 6 s (3 bands, 232 irreducible k-points) and 7 s (4 bands, 90 irreducible k-points) on 4 vCPUs (AMD EPYC).", "Together these used 12 vCPU-minutes."]}}